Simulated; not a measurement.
{"property": "XPS core-level shifts at a defect", "host": "α-Al₂O₃", "formula": "Al2O3", "space_group": "R-3c", "defect": "F on a site of O next to La on a site of Al", "symbol": "F_O–La_Al(-1)", "charge": -1, "series": ["Core-level shifts of F in α-Al₂O₃", "Core-level shifts of the host's atoms around a guest on a site of O next to La on a site of Al in α-Al₂O₃"], "method": "Every value is calculated by DFT, and not measured, in the plane-wave PAW program VASP 6.6.1. The cell has 190 sites, on a lattice from r²SCAN in our DFT code, with one mean-value k-point, a cutoff of 410 eV and the PAW files Al_GW, F, La and O. The start is the lowest state of this charge in an earlier search of many sites, shapes and spins, in r²SCAN and HSE06. Its relaxation is in the meta-GGA r²SCAN, as a closed shell. That state's bonds, charges and core levels are used to choose at most three atoms, within 5.5 Å of the defect. On that structure, r²SCAN, the screened hybrid HSE06 and the GGA PBEsol give each one's binding energy as the difference of two total energies (ΔSCF), without and with a whole core hole. Its electron leaves the cell, the valence electrons relax, and the atoms and the other core electrons are held. The hole has no spin, and there is no spin–orbit coupling. Such an energy holds a constant of the PAW file, so only its shift is given, from a reference in the same supercell. Our own code aligns each cell with the perfect one by its far atoms' core levels, and takes out the potential of a charged defect's images, as Kumagai and Oba's point charges (Phys. Rev. B 89, 195205) in the crystal's calculated static permittivity. Bader charges are from critic2, with the smooth valence density summed in the whole density's basins, so they can differ from all-electron ones. The warm-ups start from neutral atoms' density, which in a charged cell draws a harmless warning from VASP's mixer (BRMIX).", "definitions": "A positive shift is to a higher binding energy. It's that between two peaks of one sample, with one Fermi level, in the limit of few defects. A defect that moves the Fermi level also moves all the peaks together, which isn't counted. A charged defect's own potential is counted, with no screening by free carriers or by a nearby defect of the other sign. The initial-state part is from the Kohn–Sham core level in the ground state, and the screening part is the rest, which is negative where the electrons screen the hole better than at the reference. The final state is the one that an SCF with a closed shell reached, and there are no satellites, widths or intensities. Few atoms lie beside a dilute defect, so a shift doesn't show that its peak could be seen. A small v is a vacancy.", "lab_check": "This method missed its lab check, whose mark was a mean miss of 25%. On 36 shifts of a host's atom with one or two known bonds changed, r²SCAN's mean miss was 0.63 eV, or 56% of the measured shifts' mean size (59% in HSE06 and 52% in PBEsol). Of the 34 that were measured at 0.3 eV or more, it gave 33 the right sign and 1 almost no shift, but it gave the smaller shift of Si–H in silicon the wrong sign. All are lines of O, C, Si, Ge or As, so no metal's line was checked, and none was measured at a lone defect in a bulk crystal. They are of the same bond at a surface, at an interface or in a film, where its strain, screening and charge differ. Our shift was too large in 13 of the 14 where our defect was charged (mostly O–H), and too small in 15 of the 22 where it was neutral. On 6 shifts between two forms of a guest, mostly in heavily doped or implanted samples, r²SCAN's mean miss was 2.55 eV (89%), with every sign right. Most of that miss is from two shifts in SiO₂ between forms of opposite charge, which it made about 2.5 times too large.", "known_error": "In our tests in r²SCAN, a cell about twice as large moved 35 shifts at 16 charged defects by a mean 0.02 eV (1.5% of their mean size) and at most 0.08, and 12 shifts at 6 neutral ones by a mean 0.04 eV (6%) and at most 0.15, at a deep defect in silicon. A cutoff of 600 eV with harder PAW files for the light elements moved 20 shifts by a mean 0.01 eV (0.7%). Like atoms' core levels in the perfect cells differ by up to 0.04 eV, and mostly by under 0.01, so a shift of under 0.1 eV means little. Searching 61 defects again, with three times the random moves, found a lower state at 7 of their 183 stable charges (4%).", "notes": ["La's own line isn't given, as charge that falls into its 4f shell splits that line.", "In our tests on a few gas molecules, the frozen core of this PAW file for Al put two Al 2p shifts a mean 0.15 eV (12%) off all-electron ΔSCF's in PySCF."], "lines": [{"line": "F 1s", "atom": "F2", "which": "the defect's own F", "neighbours_in_r²SCAN": "2 Al at 1.81 to 2.03 Å, 4 O at 2.17 to 2.29 Å and 1 La at 2.33 Å", "Bader_charge_in_r²SCAN_e": -0.92, "against": "the line of F_O(+1) in the same crystal", "shift_eV": {"r²SCAN": -3.92, "HSE06": -3.88, "PBEsol": -3.71}, "agreement_between_methods": "The three methods agree on the sign. They span 0.21 eV, or 5% of their mean size.", "parts_in_r²SCAN_eV": {"initial_state": -3.7, "screening": -0.22}, "alignment_and_images_included_in_r²SCAN_eV": -0.5, "reference_sites_in_r²SCAN": [{"neighbours": "4 Al at 1.94 to 2.18 Å", "Bader_charge_e": -0.94}]}, {"line": "Al 2p", "atom": "Al3", "which": "the Al whose bonds the defect changes most, or one of several such, which is on or near a site of its own, 1.8 Å from the nearest part of the defect", "neighbours_in_r²SCAN": "1 F at 1.81 Å and 5 O at 1.86 to 2.04 Å", "Bader_charge_in_r²SCAN_e": 2.46, "against": "the line of Al in the perfect crystal", "shift_eV": {"r²SCAN": -0.74, "HSE06": -0.7, "PBEsol": -0.73}, "agreement_between_methods": "The three methods agree on the sign. They span 0.04 eV, or 6% of their mean size.", "parts_in_r²SCAN_eV": {"initial_state": -0.14, "screening": -0.6}, "alignment_and_images_included_in_r²SCAN_eV": -0.15, "reference_sites_in_r²SCAN": [{"neighbours": "6 O at 1.86 to 1.97 Å", "Bader_charge_e": 2.51}]}, {"line": "O 1s", "atom": "O10", "which": "the O whose bonds the defect changes most, or one of several such, which is on or near a site of its own, 2.2 Å from the nearest part of the defect", "neighbours_in_r²SCAN": "3 Al at 1.83 to 1.86 Å, 1 F at 2.22 Å and 1 La at 2.59 Å", "Bader_charge_in_r²SCAN_e": -1.62, "against": "the line of O in the perfect crystal", "shift_eV": {"r²SCAN": -1.33, "HSE06": -1.3, "PBEsol": -1.26}, "agreement_between_methods": "The three methods agree on the sign. They span 0.07 eV, or 5% of their mean size.", "parts_in_r²SCAN_eV": {"initial_state": -1.25, "screening": -0.08}, "alignment_and_images_included_in_r²SCAN_eV": -0.15, "reference_sites_in_r²SCAN": [{"neighbours": "4 Al at 1.86 to 1.97 Å", "Bader_charge_e": -1.67}]}], "structure_in_r²SCAN": {"shape": "One La lies 0.61 Å from a 6-fold site of Al, with 8 O at 2.18 to 2.94 Å and 1 F at 2.33 Å. One F lies between the sites, with 2 Al at 1.81 to 2.03 Å, 4 O at 2.17 to 2.29 Å and 1 La at 2.33 Å. A 4-fold site of O is empty, 1.50 Å from the La and 1.51 Å from the F. Those two atoms are 2.33 Å apart.", "largest_force_eV_per_Å": 0.03, "triplet_above_the_closed_shell_at_this_structure_and_k_point_eV": 1.33, "nearest_and_most_shifted_atoms": {"columns": "atom, x, y and z (Å from the defect's middle), Bader charge (e), and initial-state shift (eV; Al 2p, F 1s and O 1s) from its own site in the perfect crystal, or for one of the defect's own atoms from its reference", "rows": ["La1 0.315 -1.158 -0.128 +1.82 –", "F2 0.187 1.079 0.512 -0.92 -3.70", "Al3 0.359 1.564 -1.221 +2.46 -0.14", "Al4 -1.915 0.168 -1.673 +1.50 -1.18", "Al5 0.412 1.408 2.504 +2.52 -0.01", "Al6 -2.094 0.140 0.966 +2.45 -0.36", "O7 -1.401 1.607 1.894 -1.66 -0.66", "O8 -0.535 -3.145 -0.405 -1.59 -0.73", "O9 2.484 -1.175 -0.409 -1.59 -0.76", "O10 1.378 -0.090 1.973 -1.62 -1.25", "O11 2.223 1.354 -0.452 -1.66 -0.72", "O12 -0.383 3.082 -0.444 -1.67 -0.43", "O13 -1.128 -1.213 1.837 -1.62 -0.62", "O14 1.359 2.852 1.779 -1.67 -0.32", "O15 -2.738 -1.244 -0.359 -1.69 -0.37", "O16 1.141 -2.661 1.857 -1.64 -0.91", "O17 4.415 0.132 -0.361 -1.66 -0.66"]}, "references": {"F_O(+1)": "One F lies on a 4-fold site of O, with 4 Al at 1.94 to 2.18 Å."}, "primitive_cell_Å": ["-4.7596 0.0000 0.0000", "2.3798 -4.1219 0.0000", "-2.3798 1.3740 4.3321"], "supercell_matrix": [[-2, -3, -1], [0, 2, -1], [3, 0, -1]], "nearest_image_Å": 12.7}, "run_times": ["r²SCAN relaxation in VASP, with core levels and a triplet's single point, 2 runs (190 atoms): 352 to 535 s each on 16 vCPUs (AMD EPYC).", "r²SCAN relaxation of the perfect cell in VASP, with core levels and Bader charges (190 atoms): 284 s on 16 vCPUs (AMD EPYC).", "r²SCAN single point in VASP, and its Bader charges in critic2, 3 runs (190 atoms): 226 to 441 s each on 16 vCPUs (AMD EPYC).", "r²SCAN single points without a core hole and with each, in VASP, from a semilocal warm-up, 4 runs (190 atoms): 305 to 1,240 s each on 16 vCPUs (AMD EPYC).", "HSE06 single point without a core hole, in VASP, from a semilocal warm-up, 3 runs (190 atoms): 828 to 1,051 s each on 16 vCPUs (AMD EPYC, Intel Xeon).", "HSE06 single point with a core hole, in VASP, from a semilocal warm-up, 6 runs (190 atoms): 1,090 to 1,948 s each on 16 vCPUs (AMD EPYC, Intel Xeon).", "PBEsol single points without a core hole and with each, in VASP, from a semilocal warm-up, 4 runs (190 atoms): 177 to 343 s each on 16 vCPUs (AMD EPYC).", "PBEsol single point without a core hole, in VASP, from a semilocal warm-up (190 atoms): 63 s on 16 vCPUs (Intel Xeon)."]}